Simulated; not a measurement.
{"material": "amorphous Al₅₂Ta₁₈Ti₁₇Si₁₃ oxide", "nominal_atomic_percent": {"Al": 18.37, "O": 64.66, "Si": 4.59, "Ta": 6.36, "Ti": 6.01}, "how_its_cells_were_made": "The learned potential PET-MAD-S 1.6 cooled 6 melts of about 100 atoms (starting temperature 3000 to 3300 K) at 66 to 73 K/ps, with its pressure corrected to DFT's, to 45% of their starting temperature, and then to 300 K in a few ps. VASP, in r²SCAN+rVV10 without spin, then relaxed each glass's atoms and volume at 0 K. Springs kept the hot anions from pairing. So fast a quench leaves more disorder than a real glass has, and the composition may really crystallise or unmix.", "cells": 6, "density": {"method": "The volume that VASP's r²SCAN+rVV10 gave after the learned potential's quench.", "known_error": "It was 4% from the measured density (root mean square) in 45 oxide glasses and dense films.", "g_per_cm3": 4.35}, "thermal_conductivity": {"method": "Calculated by the harmonic theory of Allen and Feldman, in r²SCAN+rVV10 without spin, by our plane-wave PAW DFT code. That relaxed each cell's atoms again at its volume, to 0.003 eV/Å, and found its force constants by perturbation theory, at 500 eV and Γ. They were interpolated to 4×4×4 wavevectors, with the long-ranged forces of the Born charges. A mode's diffusivity sums its couplings to the others by the heat flux, and we gave that sum's delta function a Gaussian's standard deviation of 1.3 to 1.4 meV, which is four spacings of the lower half of the modes. The modes have Bose–Einstein statistics, and the structure is frozen at every temperature. Anharmonicity, the long free paths of sound waves, any electrons' heat and a film's interfaces are left out.", "known_error": "It usually reads low, and it failed its check on films. For about 55 bulk oxide glasses at room temperature, it gave a median 0.8 of the measured value, and 0.65 to 1.1 for eight in ten. About a quarter of those were measured as diffusivities, which we multiplied by our own heat capacities. For 19 oxide and nitride films the median was 0.8 too, but that range was 0.5 to 1.6, and it predicted the changes between one laboratory's films no better than assuming none. In–Zn and In–Ga–Zn oxides read 0.45 to 0.75, and no oxide of Hf or Zr could be checked. Other temperatures are nearly unchecked, and the cold values can be much lower still, as Si₃N₄'s was at 100 K.", "numerical_tests": "In tests on three to fourteen oxide cells each, other k-points, a higher cutoff or HSE06 moved the value at 300 K by under 2%. Twice the atoms moved Al₂O₃'s by 2%, and SiO₂'s by −1 ± 8%. VASP's force constants, with our own sum, agreed within 3% in two cells.", "cautions": ["Some of these results are doubtful; see the notes after them."], "at_300_k_w_per_m_k": 0.982, "its_standard_error_over_the_cells": 0.04, "by_cell_at_300_k_w_per_m_k": {"1": 1.0, "2": 0.83, "3": 1.08, "4": 1.03, "5": 0.945, "6": 1.01}, "thermal_diffusivity_at_300_k_mm2_per_s": 0.419, "by_temperature_w_per_m_k": {"100 K": 0.41, "150 K": 0.619, "200 K": 0.777, "250 K": 0.895, "300 K": 0.982, "400 K": 1.1, "500 K": 1.16, "600 K": 1.2}, "notes_on_the_results": {"cautions": ["In cell 5, some interpolated modes away from Γ are imaginary, and are left out."]}}, "minimum_thermal_conductivity": {"method": "Cahill and Pohl's formula, for comparison, with the speeds of sound from Voigt's averages of VASP's r²SCAN+rVV10 elastic constants. For those a learned potential proposed how the ions follow a strain.", "known_error": "For about 75 oxides and nitrides, the value at 300 K was a median 1.0 times the measured one, and 0.7 to 1.6 for eight in ten. Such cells' Young's moduli average about a fifth under the measured ones, so the speeds are probably a tenth low.", "longitudinal_and_transverse_speeds_km_per_s": [6.17, 3.33], "at_300_k_w_per_m_k": 1.2, "at_high_temperature_w_per_m_k": 1.4}, "thermodynamics": {"method": "Our harmonic sums over the same r²SCAN+rVV10 modes of our DFT code, at constant volume.", "known_error": "They weren't checked against measurements. They leave out anharmonicity, expansion, the glass transition and the configurational entropy.", "heat_capacity_j_per_g_k": {"100 K": 0.182, "150 K": 0.298, "200 K": 0.397, "250 K": 0.476, "300 K": 0.539, "400 K": 0.625, "500 K": 0.678, "600 K": 0.712}, "vibrational_entropy_at_300_k_j_per_k_and_mole_of_atoms": 15.3, "zero_point_energy_mev_per_atom": 86.3}, "vibrations": {"method": "Our sums over the same harmonic r²SCAN+rVV10 modes and Allen–Feldman diffusivities of our DFT code, with the cells pooled. A participation ratio is 1 where all atoms share a mode's energy equally.", "known_error": "They weren't checked against measurements. In four cells of various glasses, VASP's wavenumbers agreed within about 5 cm⁻¹ (root mean square). So small a cell describes the lowest band poorly, and overstates a localised mode's participation ratio.", "columns": ["per cent of the modes", "their mean diffusivity in mm²/s", "per cent of the conductivity at 300 K", "their mean participation ratio at Γ", "per cent of the infrared intensity at Γ, by the Born charges of every cell"], "by_wavenumber_per_cm": {"0 to 100": [5.0, 0.699, 12.4, 0.18, 0.4], "100 to 200": [12.7, 0.499, 21.6, 0.38, 2.0], "200 to 300": [15.0, 0.475, 22.6, 0.46, 6.1], "300 to 400": [14.3, 0.414, 16.9, 0.46, 10.6], "400 to 500": [12.3, 0.348, 10.6, 0.41, 13.0], "500 to 600": [11.0, 0.297, 6.8, 0.36, 17.2], "600 to 700": [9.3, 0.266, 4.2, 0.3, 16.5], "700 to 800": [6.7, 0.253, 2.3, 0.23, 12.7], "800 to 900": [5.7, 0.244, 1.5, 0.17, 9.2], "900 to 1000": [4.7, 0.214, 0.8, 0.12, 6.8], "1000 to 1100": [2.4, 0.155, 0.2, 0.08, 3.9], "1100 to 1200": [0.8, 0.082, 0.0, 0.03, 1.7]}}, "dielectric_response": {"method": "Perturbation theory in r²SCAN+rVV10 by our DFT code, on a shifted 2×2×2 mesh, with the ions' part from the harmonic modes at Γ. One soft mode can dominate that part in a cell, so these are medians over every cell.", "known_error": "These weren't themselves checked against measurements. In 356 oxide cells both constants were a median 2% above those of a method in VASP, whose static constant erred by about 25% against measured oxides. That one was 1.6 to 1.8 times too high for five of nine films with much La or Zr, and only 0.4 to 0.6 of the four highest measured constants, those of Nb₂O₅, SrTa₂O₆, LaLuO₃ and a bismuth borate.", "electronic_dielectric_constant": 3.45, "static_dielectric_constant": 10.9, "mean_born_charges_e": {"Al": 3.01, "O": -2.05, "Si": 3.6, "Ta": 5.34, "Ti": 4.45}}, "run_times": ["r²SCAN+rVV10 relaxation, perturbation theory with a field and Allen–Feldman sums in our DFT code, 6 runs (99 to 102 atoms): 354 to 485 s each on 16 vCPUs (AMD EPYC)."]}